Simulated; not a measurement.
{"formula": "Li8HfO6", "space_group": "R-3", "property": "effective masses", "method": {"name": "r²SCAN without spin–orbit coupling or phonons, as the bare bands' conductivity masses, averaged over each edge's carriers at 300 K", "program": "The DFT code and BoltzTraP2 26.3.1", "known_error": "In our tests against HSE06 with spin–orbit coupling, r²SCAN's mean masses were 8% off for the electrons of 12 semiconductors and 13% off for the holes of nine, which were mostly too light."}, "notes": ["A carrier's mass is the harmonic mean over directions.", "The distance to the next band is the least at one k-point, among the states within 0.1 eV of the edge.", "Coordinates of k are in the reciprocal axes of the conventional cell.", "The remaining notes are on the crystal's structure and ground state.", "The gap in r²SCAN is typically 20 to 30% too narrow, by our tests."], "structure": {"cell": {"a": 5.443, "c": 15.354}, "sites": [["Li", "6c", 0, 0, 0.3445], ["Li", "18f", 0.0183, 0.3744, 0.8783], ["Hf", "3a", 0, 0, 0], ["O", "18f", 0.011, 0.3163, 0.0813]], "relaxed_in": "r²SCAN", "starting_structure": "a calculated one from the Materials Project"}, "values": {"electron_mass_mₑ": 2.1, "electron_masses_by_direction_mₑ": {"in the ab plane": 1.7, "along c": 5.1}, "electron_density_of_states_mass_mₑ": 7.4, "effective_density_of_conduction_states_at_300_K_per_cm3": 5.1e+20, "conduction_bottom_at": "zone-boundary point k = (0, 0.5, 1)", "distance_to_the_next_conduction_band_eV": 0.14, "hole_mass_mₑ": 2.7, "hole_masses_by_direction_mₑ": {"in the ab plane": 3.9, "along c": 1.6}, "hole_density_of_states_mass_mₑ": 3.7, "effective_density_of_valence_states_at_300_K_per_cm3": 1.8e+20, "valence_top_at": "Γ", "distance_to_the_next_valence_band_eV": 0.0}, "ground_state": {"method": "r²SCAN", "program": "dft", "energy_above_hull_meV_per_atom": 0, "magnetic_order": "none"}, "run_times": {"this_property": ["r²SCAN single point with band energies (15 atoms, 81 k-points, bands at 74 k-points): 9 s on 4 vCPUs (AMD EPYC).", "r²SCAN single point with band energies, 4 runs (15 atoms, 81 k-points): from 6 s (bands at 263 k-points) to 16 s (bands at 320 k-points) on 16 vCPUs, summing to 40 s.", "BoltzTraP2, band interpolation and Boltzmann transport (15 atoms, 7 bands, 593 irreducible k-points): 9 s on 4 vCPUs (Intel Xeon).", "Together these used 12 vCPU-minutes."]}}